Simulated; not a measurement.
{"formula": "BaFeCr2O8", "space_group": "P-1", "property": "magnetic ordering temperature, exchange couplings and magnons", "method": {"name": "r²SCAN+U (U = 2.5 eV on Fe and 1 eV on Cr) fit to collinear orders' energies, with a classical Monte Carlo", "program": "The DFT code and UppASD 6.0.2", "known_error": "On oxides and fluorides with a U it was mostly too low, and came within a quarter of the measured ordering temperature for 7 of 9 in our first test but only 1 of 11 in a second, where it gave 0.1 to 2 times the measured one, and it was far too high for a ferromagnetic iodide."}, "notes": ["These values belong to the calculated collinear order, which may well not be the real one, and another order would have others.", "The couplings are from the energies of collinear orders, with the relaxed crystal held. 17 runs were made, in cells of up to 48 atoms. The k-meshes have 16 to 32 points.", "The Curie–Weiss temperature is much rougher than an ordering temperature, and can have the wrong sign where couplings compete.", "A coupling's neighbours are the number of such pairs that an atom of its first site has, on average.", "With the same couplings, quantum spins S would have mean-field and Curie–Weiss temperatures (S + 1)/S times as large as these classical ones.", "With a U the couplings and magnons may still be too strong. Classical spins order too low, which can hide that in the temperature.", "The remaining notes are on the crystal's structure and ground state.", "In our tests on oxides, the gap in r²SCAN with a U missed measured ones by 0.5 eV on average, and was about as often too wide as too narrow.", "r²SCAN+U can choose the wrong magnetic order, or give one to a crystal that really has none.", "With a U, an order of the d orbitals can distort a crystal far more than it really does."], "caution": "Some of these results are doubtful; see the notes after them.", "structure": {"cell": {"a": 5.348, "b": 5.36, "c": 7.268, "alpha": 89.33, "beta": 89.89, "gamma": 60.19}, "sites": [["Ba", "1a", 0, 0, 0], ["Fe", "1b", 0, 0, 0.5], ["Cr", "2i", 0.3316, 0.3373, 0.747], ["O", "2i", 0.1033, 0.2374, 0.6767], ["O", "2i", 0.2294, 0.6699, 0.6789], ["O", "2i", 0.3335, 0.3301, 0.9716], ["O", "2i", 0.3407, 0.8882, 0.3227]], "relaxed_in": "r²SCAN+U (U = 2.5 eV on Fe and 1 eV on Cr)", "starting_structure": "a calculated one from the Alexandria database"}, "values": {"neel_temperature_K": 7.6, "mean_field_temperature_K": 26, "curie_weiss_temperature_K": 19, "model_keeps_the_order": true, "magnon_bandwidth_meV": 6.2, "fastest_magnon_speed_km_per_s": 0.95, "mean_spins_with_what_they_induce_μB": {"Fe": 4.0}, "chief_couplings": [{"pair": "Fe–Fe", "distance_Å": 5.36, "neighbours": 2, "spins": "parallel", "J_meV": 2.87}, {"pair": "Fe–Fe", "distance_Å": 5.36, "neighbours": 2, "spins": "opposed", "J_meV": -0.66}, {"pair": "Fe–Fe", "distance_Å": 5.36, "neighbours": 2, "spins": "opposed", "J_meV": 0.21}]}, "ground_state": {"method": "r²SCAN+U", "program": "dft", "energy_above_hull_meV_per_atom": 56, "magnetic_order": "antiferromagnetic", "kind_of_order_is_decided_in_this_method": false}, "notes_on_the_results": {"notes": ["They are fitted to E = −Σ J e·e over pairs of unit vectors, so a positive J favours parallel spins. There are 7 couplings, out to 9.0 Å, which take in those of longer bonds. Of the couplings, 4 are too small to tell from none, and taken as none. The fit misses the energies by 0.02 meV per spin, where those energies span 7.1 meV per spin.", "All of one atom's couplings add up to: Fe +6.63 meV. In such a sum each counts as positive where it favours this order. In the model, parallel spins lie 0.90 meV per spin above this order, with the structure held.", "In the model this order is stable against every small turn, so no spiral, canting or other order lies lower.", "In one direction its order has next to no stiffness, since its layers or chains are hardly coupled or since couplings cancel, and a lone layer or chain of such spins never quite orders. So the Monte Carlo's figure is only an estimate: the temperature at which the order spreads across the finite sample that was simulated, or across one of its layers. Whether and where the real crystal orders would depend on its anisotropy and on quantum fluctuations, which are left out.", "The magnons are from linear spin-wave theory without anisotropy. The long waves' speed in the slowest direction couldn't be settled.", "The remaining notes are on the crystal's structure and ground state.", "The crystal's relaxation began in space group P-3m1 with 12 atoms in the primitive cell, and didn't keep that symmetry."]}, "run_times": {"this_property": ["r²SCAN+U single point, 17 runs (spin-polarised): from 17 s (24 atoms, 32 k-points) to 2.1 min (48 atoms, 24 k-points) on 16 vCPUs, summing to 15 min.", "UppASD, classical Heisenberg Monte Carlo temperature scan with the model's ground state and spin waves (2 spins and 6 couplings per cell, supercells of some thousands of spins): 30 s on 16 vCPUs (AMD EPYC).", "Together these used 4.1 vCPU-hours."]}}